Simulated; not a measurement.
{"formula": "BaSr3In4", "space_group": "P4/mmm", "property": "electric field gradients and quadrupole couplings", "method": {"name": "r²SCAN", "program": "dft", "known_error": "In our tests on 74 crystals, 83 quadrupole couplings of various elements lay typically 10% from the measured ones, and within 25% four times in five, though small ones can be far off."}, "notes": ["Spin–orbit coupling is left out, which can move the gradients at and beside In. In our tests it moved some heavy elements' by next to nothing, and Bi's in Bi₂Se₃ by over half."], "caution": "Some of these results are doubtful; see the notes after them.", "values": {"sites": null}, "structure": {"cell": {"a": 5.833, "c": 8.18}, "sites": [["Ba", "1a", 0, 0, 0], ["Sr", "1b", 0, 0, 0.5], ["Sr", "1c", 0.5, 0.5, 0], ["Sr", "1d", 0.5, 0.5, 0.5], ["In", "4i", 0, 0.5, 0.2692]], "relaxed_in": "r²SCAN", "starting_structure": "a calculated one from the Alexandria database"}, "ground_state": {"method": "r²SCAN", "program": "dft", "energy_above_hull_meV_per_atom": 35, "magnetic_order": "none"}, "notes_on_the_results": {"notes": ["The gradients are for atoms at rest. Vzz is the tensor's principal value of largest size, in 10²¹ V/m², and η its asymmetry. C_Q is the size of eQVzz/h, for ¹¹⁵In, which has spin 9/2 and Q = +772 mb (Stone, IAEA, INDC(NDS)-0833, 2021). A site's number counts its element's sites in the structure's order. None is given as a value, since a gradient at In didn't settle.", "The gradient at In didn't settle, since its Vzz of about −0.59 changes by 0.17 on a coarser mesh of k-points.", "Vzz at other sites: Ba −2.78, Sr1 +1.38, Sr2 −1.24, Sr3 +1.81.", "At another element's site that isn't called unsure, a coarser mesh of k-points may change the gradient by up to a quarter, or by 0.04 × 10²¹ V/m² where it is small."]}, "run_times": {"this_property": ["r²SCAN single point with electric field gradients (8 atoms, 1,372 k-points): 12 s on 16 vCPUs (AMD EPYC).", "r²SCAN single point with electric field gradients (8 atoms, 640 k-points): 25 s on 4 vCPUs (AMD EPYC).", "Together these used 4.9 vCPU-minutes."]}}